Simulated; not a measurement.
{"formula": "K3WF7", "space_group": "Cm", "property": "electric field gradients and quadrupole couplings", "method": {"name": "r²SCAN+U (U = 3 eV on W)", "program": "dft", "known_error": "In our tests on 74 crystals, none a known magnet or with a U, 83 quadrupole couplings lay typically 10% from the measured ones, but small ones can be far off, and in four salts with nearly degenerate d orbitals Fe's Mössbauer splittings were mostly 1.6 to 3 times too large."}, "notes": ["The gradients are for atoms at rest. Vzz is the tensor's principal value of largest size. A coupling is the size of eQVzz/h, for the isotope's tabulated quadrupole moment Q (Stone, IAEA, INDC(NDS)-0833, 2021). A site's number counts its element's sites in the structure's order.", "Spin–orbit coupling is left out, which can move the gradients at and beside W. In our tests it moved some heavy elements' by next to nothing, and Bi's in Bi₂Se₃ by over half.", "We haven't compared a gradient at W with measurement, so the known error doesn't cover it.", "The gradients are those of the magnetic state, whose order, uneven filling of the orbitals or slight distortion can give a site a gradient or an asymmetry that the structure's symmetry forbids. Where it makes a site's atoms differ, the largest is given. An NQR line leaves out the hyperfine field of that order, which would split it.", "The remaining notes are on the crystal's structure and ground state.", "The gap in r²SCAN+U may be too narrow, but a U on Mo or W can also open a gap in a crystal that is really a metal.", "The magnetic orders were compared without spin–orbit coupling, which is strong on W, and can change which is lowest.", "r²SCAN+U can choose the wrong magnetic order, or give one to a crystal that really has none."], "caution": "The crystal's structure or ground state is in some doubt; see the notes after the results.", "values": {"sites": {"K1": {"Vzz_1e21_V_per_m2": 2.03, "asymmetry": 0.49, "Vzz_axis": "at 71° to its shortest bond (to F)", "isotope": "39K", "quadrupole_coupling_size_MHz": 2.95, "highest_NQR_line_MHz": 1.54}, "K2": {"Vzz_1e21_V_per_m2": -1.88, "asymmetry": 0.27, "Vzz_axis": "at 84° to its shortest bond (to F)", "isotope": "39K", "quadrupole_coupling_size_MHz": 2.74, "highest_NQR_line_MHz": 1.39}, "W": {"Vzz_1e21_V_per_m2": -20.7, "asymmetry": 0.3}, "F1": {"Vzz_1e21_V_per_m2": 10.2, "asymmetry": 0.32}, "F2": {"Vzz_1e21_V_per_m2": 8.67, "asymmetry": 0.05}, "F3": {"Vzz_1e21_V_per_m2": 8.65, "asymmetry": 0.15}, "F4": {"Vzz_1e21_V_per_m2": 10.1, "asymmetry": 0.27}, "F5": {"Vzz_1e21_V_per_m2": 10.2, "asymmetry": 0.31}}}, "structure": {"cell": {"a": 8.725, "b": 8.435, "c": 6.494, "beta": 128.79}, "sites": [["K", "2a", 0, 0, 0], ["K", "4b", 0.0008, 0.2663, 0.4492], ["W", "2a", 0.4608, 0, 0.9032], ["F", "2a", 0.1906, 0, 0.526], ["F", "2a", 0.3105, 0, 0.0497], ["F", "2a", 0.6285, 0, 0.782], ["F", "4b", 0.1512, 0.3556, 0.2094], ["F", "4b", 0.3935, 0.2264, 0.7639]], "relaxed_in": "r²SCAN+U (U = 3 eV on W)", "starting_structure": "a calculated one from the Alexandria database"}, "ground_state": {"method": "r²SCAN+U", "program": "dft", "energy_above_hull_meV_per_atom": 0, "magnetic_order": "ferromagnetic", "kind_of_order_is_decided_in_this_method": false}, "notes_on_the_results": {"notes": ["The remaining notes are on the crystal's structure and ground state.", "The lowest calculated mixture of competing phases rests on the fitted energy of W, with which that metal's compounds are usually off by 0.1 eV for each of its atoms, and seldom by over 0.3. Alloys and other metal-rich compounds of W are left out in r²SCAN+U, and one of them might lower the mixture.", "The magnetic order is undecided, since the lowest states are too close to rank with confidence.", "The gap depends on the order: in r²SCAN+U and on the same k-points, another state, with opposed spins and no net moment, has a gap that is 0.10 eV wider.", "The electrons with a U may settle in several states, and this is the lowest that a search found in this cell."]}, "run_times": {"this_property": ["r²SCAN+U single point with electric field gradients (11 atoms, 6×6×6 k-mesh, spin-polarised): 36 s on 16 vCPUs (Intel Xeon)."]}}